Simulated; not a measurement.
{"formula": "Li2WO3(TeO3)", "space_group": "P2_1/c", "property": "relaxed structure and ground state", "method": {"name": "r²SCAN", "program": "VASP 6.6.1", "in_general": "The crystal is relaxed with density functional theory in VASP, a plane-wave PAW code, using r²SCAN, a meta-GGA functional, with spin. DFT starts from a learned potential's guess (PET-MAD or PET-OMat) where that lies near the starting structure, and from the starting structure too where the guess goes far. A few collinear magnetic orders are tried wherever a moment survives, and the relaxation keeps the starting symmetry unless such an order lowers it. All this is at 0 K, for perfectly ordered crystals, without zero-point energy, spin–orbit coupling, a Hubbard U or long-range dispersion forces. VASP gives the energies, forces and stresses, and our own optimiser moves the atoms and the cell, with the stress corrected for the finite cutoff."}, "values": {"volume_Å3_per_atom": 12.22, "density_g_per_cm3": 5.72, "formation_energy_eV_per_atom": -2.025, "cohesive_energy_eV_per_atom": 5.05, "band_gap_eV": 3.99, "least_direct_gap_eV": 4.01, "magnetic_order": "none"}, "structure": {"cell": {"a": 5.391, "b": 12.967, "c": 8.521, "beta": 124.83}, "sites": [["Li", "4e", 0.0425, 0.0673, 0.2395], ["Li", "4e", 0.2625, 0.1443, 0.0191], ["W", "4e", 0.4761, 0.0933, 0.7571], ["Te", "4e", 0.1794, 0.7038, 0.9312], ["O", "4e", 0.1584, 0.0571, 0.7638], ["O", "4e", 0.1927, 0.6929, 0.7094], ["O", "4e", 0.2215, 0.2489, 0.6922], ["O", "4e", 0.3056, 0.0208, 0.1621], ["O", "4e", 0.3135, 0.093, 0.509], ["O", "4e", 0.3285, 0.6571, 0.4678]], "relaxed_in": "r²SCAN", "starting_structure": "a measured one from the Crystallography Open Database", "before_relaxation": {"space_group": "P2_1/c", "cell": {"a": 5.395, "b": 12.944, "c": 8.527, "beta": 124.87}, "sites": [["Li", "4e", 0.043, 0.068, 0.2361], ["Li", "4e", 0.265, 0.146, 0.0212], ["W", "4e", 0.4721, 0.0929, 0.7549], ["Te", "4e", 0.1828, 0.7042, 0.9321], ["O", "4e", 0.1566, 0.0557, 0.7604], ["O", "4e", 0.1961, 0.6929, 0.7114], ["O", "4e", 0.2197, 0.2482, 0.6932], ["O", "4e", 0.3086, 0.0201, 0.1636], ["O", "4e", 0.3123, 0.0929, 0.5081], ["O", "4e", 0.331, 0.6574, 0.4691]]}}, "measured": ["Measured at 293 K: a = 5.395 Å, b = 12.944 Å, c = 8.527 Å and β = 124.87° (Nguyen and Halasyamani, Inorganic Chemistry, 2012; COD 4330276). The relaxed volume is 0.1% larger. In the measured cell, the relaxed fractional coordinates put every atom within 0.04 Å of its measured place."], "notes_on_the_results": {"notes": ["Relaxed Li₂WO₃(TeO₃): space group P2_1/c, 40 atoms in the primitive cell, 12.22 Å³ per atom, 5.72 g/cm³", "Neighbours: Li1 has 5 O (4 at 1.92 to 2.11 and 1 at 2.69 Å) [1 more O at 3.03 Å]. Li2 has 5 O at 1.95 to 2.22 Å. W has 6 O (3 at 1.77 to 1.81 and 3 at 2.09 to 2.32 Å) [WO₆ octahedron, uneven bonds, angles 76 to 103°]. Te has 3 O (1 at 1.88, 1 at 1.93 and 1 at 1.94 Å) [TeO₃ trigonal pyramid]. O1 has 1 W at 1.81 Å and 2 Li at 1.93 and 2.22 Å. O2 has 1 Te at 1.94 Å, 1 W at 2.09 Å and 1 Li at 2.18 Å. O3 has 1 Te at 1.88 Å, 2 Li at 2.12 and 2.69 Å and 1 W at 2.32 Å. O4 has 1 W at 1.77 Å and 2 Li at 1.95 and 1.97 Å. O5 has 1 W at 1.77 Å and 1 Li at 1.92 Å. O6 has 1 Te at 1.93 Å, 2 Li at 2.11 and 2.15 Å and 1 W at 2.11 Å. The shortest Li–Li distance is 2.91 Å and Li–W 3.11 Å.", "Formation energy: −2.025 eV per atom, from bcc Li (space group Im-3m), bcc W (space group Im-3m), trigonal Te (space group P3_121) and O₂ molecules.", "Magnetism: no moments survive from a start with parallel spins.", "Band gap (r²SCAN): 3.99 eV, indirect, from Γ to a point near k = (0.02, 0.06, −0.41). The least direct gap is 4.01 eV, at Γ. Here k is in the reciprocal axes of the conventional cell."]}, "run_times": {"this_calculation": ["The learned potential PET-MAD, first guess at the structure, which DFT may not use (40 atoms): 13 s on 4 vCPUs (Intel Xeon).", "VASP, r²SCAN single point, 2 runs (40 atoms): 13 min (12 k-points, spin-polarised, light settings) and 38 min (48 k-points) on 16 vCPUs (AMD EPYC).", "The learned potential PET-OMat, finite-difference Hessian to precondition DFT's relaxation (40 atoms): 19 s on 4 vCPUs (Intel Xeon).", "VASP, r²SCAN relaxation (40 atoms, 12 k-points, 6 steps): 51 min on 16 vCPUs (AMD EPYC).", "VASP, r²SCAN single point with band energies (40 atoms, 20 k-points, bands at 102 k-points): 45 min on 16 vCPUs (AMD EPYC).", "Together these used 39 vCPU-hours."]}}